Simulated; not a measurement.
{"formula": "PdInTaO6", "space_group": "P4_2nm", "property": "orbital make-up of the electronic states", "method": {"name": "r²SCAN, with Löwdin's projections of the states", "program": "our DFT code", "known_error": "In our tests on 61 crystals, our DFT code and VASP agreed within 0.05 eV on a centre and 1 point on a share nine times in ten, but another choice of orbitals often changes a share by 10 to 60% of itself, and typically moves a centre by 0.1 eV, or by 0.3 for an early metal's d and 0.7 for a metal's p."}, "notes": ["Our DFT code projects the states on free atoms' orbitals, made orthogonal by Löwdin's method, and our own script averages over energy, so counts and shares are approximate.", "A shell's centre is the mean energy of the middle 80% of its filled states, over all its element's atoms, and its marks are the means around their 10% and 90% points. Its count includes its share of the bonds, so a formally empty shell has one too.", "What a shell has below the lowest energy that is counted, as in the 2s bands of N, O and F, is left out, so its count can be short.", "Energies are from the valence-band top, and states are counted down to −12 eV, or −17 for In 5s. A shell may have gaps between its marks, so its centre is a mean and needn't be a level. Weight in a distant band can pull a mark far out, and the centre too.", "The shares of the highest filled and the lowest empty state are means over any states that are degenerate with them. Those within 0.3 eV can differ, since a flatter band nearby can outweigh that state.", "The rest of the states lies in shells that aren't named, such as most elements' outer s, or in no orbital, as between the atoms. Most metals' empty p shells aren't projected on, so their neighbours' counts and shares take in part of that weight.", "These states are calculated without spin–orbit coupling, which would split In 5p and Ta 5d.", "The remaining notes are on the crystal's structure and ground state.", "The gap of an oxide of Zn, Cd, In or tetravalent Sn in r²SCAN is often half the real one."], "structure": {"cell": {"a": 4.725, "c": 9.458}, "sites": [["Pd", "2a", 0, 0, 0], ["In", "2a", 0, 0, 0.3325], ["Ta", "2a", 0, 0, 0.6628], ["O", "4c", 0.182, 0.182, 0.8305], ["O", "4c", 0.2001, 0.2001, 0.1575], ["O", "4c", 0.2031, 0.2031, 0.5123]], "relaxed_in": "r²SCAN", "starting_structure": "a calculated one from the Alexandria database"}, "values": {"filled_shells": {"Pd 4d": {"electrons_per_atom": 7.8, "centre_eV": -3.75, "lower_mark_eV": -6.2, "upper_mark_eV": -0.7}, "In 5s": {"electrons_per_atom": 0.5, "centre_eV": -5.43, "lower_mark_eV": -6.9, "upper_mark_eV": -2.4}, "In 5p": {"electrons_per_atom": 0.6, "centre_eV": -3.9, "lower_mark_eV": -6.1, "upper_mark_eV": -1.4}, "Ta 5d": {"electrons_per_atom": 2.3, "centre_eV": -4.08, "lower_mark_eV": -6.3, "upper_mark_eV": -1.8}, "O 2p": {"electrons_per_atom": 4.9, "centre_eV": -2.89, "lower_mark_eV": -5.8, "upper_mark_eV": -0.7}}, "shares_within_0.3_eV_of_the_valence_band_top_percent": {"O 2p": 73, "Pd 4d": 24, "Ta 5d": 1, "the rest": 2}, "shares_within_0.3_eV_of_the_conduction_band_bottom_percent": {"Pd 4d": 42, "O 2p": 34, "Ta 5d": 14, "In 5p": 1, "the rest": 10}, "shares_of_the_highest_filled_state_percent": {"O 2p": 74, "Pd 4d": 25, "the rest": 1}, "shares_of_the_lowest_empty_state_percent": {"Pd 4d": 43, "O 2p": 31, "Ta 5d": 16, "the rest": 10}}, "ground_state": {"method": "r²SCAN", "program": "our DFT code", "energy_above_hull_meV_per_atom": 87, "magnetic_order": "none"}, "run_times": {"this_property": ["Our DFT code, r²SCAN single point with density of states (18 atoms, 108 k-points, 864-point k-mesh for the density of states): 19 s on 16 vCPUs (AMD EPYC)."]}}